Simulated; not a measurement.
{"material": "a (001) superlattice of rock-salt SrO and BaO, with 2 and 2 planes of cations in turn, stress-free", "wanted": "its permittivity, soft modes and gap, as a capacitor's dielectric", "series": ["a (001) superlattice of rock-salt SrO and BaO, stress-free: the number of planes of each changes", "a (hkl) superlattice of rock-salt SrO and BaO, with 2 and 2 planes of cations in turn, stress-free: the layers' plane changes"], "method": "Plane-wave PAW DFT in VASP 6.6.1 (a patched build, r10), at 0 K and without spin, in a neutral periodic cell, Sr₄Ba₄O₈. It has a cutoff of 600 eV, mostly the GW potentials, a correction for Pulay stress, and 18 k-points, moved a quarter of a step off Γ. The learned potential PET-MAD searched for distortions from 34 shaken starts, and PBEsol relaxed its lowest minimum. Each functional relaxed the atoms and the lattice itself, and went on downhill wherever a vibration at Γ was unstable, alone or with a strain, whose stiffness was taken from the learned potential. So only distortions with this cell's period were tried. Force constants are by central differences: along all 45 directions in PBEsol, and along the soft and polar ones (21 in r²SCAN+rVV10 and 21 in the LDA) in the others, with PBEsol's between the rest. Optical permittivities and Born charges are by perturbation theory, which VASP doesn't have for meta-GGAs. So each permittivity that is labelled r²SCAN+rVV10 has that functional's structure and forces, but PBEsol's optical part and Born charges on that structure. For fields of 1 MV/cm, the atoms are relaxed at fixed strain under the field's forces on their zero-field Born charges, with the symmetry that the field leaves. Gaps are on a finer mesh through Γ. A hybrid's is for the r²SCAN+rVV10 structure, as PBEsol's gap there plus the hybrid's change from it on a coarse mesh. The dielectric-dependent hybrid is PBE0 with its share of exact exchange set to 1 over PBEsol's mean optical permittivity there.", "definitions": "Permittivities are relative and at fixed strain, for one domain with classical ions at 0 K, and have no part from moving walls, hopping defects or carriers. a, b and c are the conventional axes of the ideal rock-salt structure, as this cell deforms them. Where it shears them, values along a, b and c are along the three perpendicular directions that lie nearest to them. A mean is a third of the trace. A numerical range is for every force constant being 0.1 eV/Å² stiffer or softer, and a permittivity is given as over a value where a direction that carries a dipole is too flat to resolve. The permittivity between two fields is the change in electric displacement over the change in field, each applied to the relaxed cell. An axis's soft mode is the lowest transverse vibration that gives at least a tenth of the ions' permittivity along it, or else the one that gives most. Where several give about a tenth, a slight change in the forces can change which that is. A negative frequency is an imaginary one. A polar distortion is one that allows a polarisation which the ions on their ideal sites wouldn't, and may be only a dopant's off-centring. Shifts are from the nearest ideal sites, less the anions' mean shift. Their polarisation has no part from the electrons, and includes that of the atoms that move around a dopant or vacancy, which isn't ferroelectricity. Space groups hold within 0.012 Å, and coordinations are Hoppe's effective ones. A cell's framework is the bonds of the cations on Sr's sites, up to 1.3 times each one's mean length. The cell counts as its phase while it keeps most of the ideal framework's bonds, gains few others, and keeps roughly its shape, so it may be tilted, distorted, or rebuilt around a dopant.", "known_errors": ["Against measurements, where the first method is judged by marks that were set beforehand. In these checks alone, a cell with any polar distortion counts as having a 1/ε of 0, since none of the measured crystals is ferroelectric.", "1/ε of rock-salt oxides at room temperature, in r²SCAN+rVV10, PBEsol and the LDA: 4 values are off by a mean 20%, 32% and 29%, or with signs −18%, −32% and −27% (mark 20%). That passes.", "1/ε between undoped oxides or their axes, in r²SCAN+rVV10, PBEsol and the LDA: 20 changes are off by 23%, 24% and 26% of their mean size (mark 50%); the sign is right in 20, 20 and 20 of 20 (mark 80%). That passes. Scored again afterwards, with each polar cell's own permittivity: 20 changes are off by 24%, 26% and 26% of their mean size; the sign is right in 20, 19 and 20 of 20.", "The permittivity in a field has no check against measurements for such oxides.", "Undoped oxides' soft modes at room temperature, in r²SCAN+rVV10, PBEsol and the LDA: 11 values are off by a mean 17%, 27% and 15%, or with signs −14%, −27% and −9% (mark 15%). That misses.", "Undoped oxides' lattice constants at room temperature, in r²SCAN+rVV10, PBEsol and the LDA: 12 values are off by a mean 0.2%, 0.3% and 1.2%, or with signs −0.2%, −0.3% and −1.2% (mark 0.5%). That passes.", "Undoped oxides' optical permittivity, which for the first method is PBEsol's on its structure, in r²SCAN+rVV10, PBEsol and the LDA: 7 values are off by a mean 15%, 16% and 15%, or with signs 15%, 16% and 15% (mark 10%). That misses.", "Undoped oxides' gaps, mostly optical ones, in HSE06, the dielectric-dependent hybrid, r²SCAN+rVV10, PBEsol and the LDA: 18 values are off by a mean 8%, 6%, 29%, 42% and 40%, or with signs −2.6%, 3.0%, −29%, −42% and −40% (mark 10%); 11 changes are off by 38%, 20%, 38%, 48% and 43% of their mean size (mark 50%); the sign is right in 10, 11, 10, 9 and 10 of 11 (mark 80%). That passes.", "No superlattice has a check against measurements.", "A finer k-mesh moved a soft mode's force constant by up to 0.1 eV/Å² in rutile, anatase and SrTiO₃, which is about 3% of a permittivity of 100, and 30% of one of 1,000. Equivalent axes can differ by as much. Four cases were repeated whole on finer meshes, which moved their gaps by under 1%.", "In the first 63 repeats in Quantum ESPRESSO, with other potentials, PBEsol's 1/ε differed by a median 3%. Soft crystals differed more: KTaO₃'s permittivity was about 330 here and 2,500 there, and BaO's 109 and 75.", "The learned potential slightly favours polar forms. Of the first 135 cells that were searched again from another seed, two ended lower, by 1 and 4 meV per formula unit. "], "static_permittivity_normal_to_the_layers": {"r²SCAN+rVV10": 27.7, "PBEsol": 35.8, "LDA": 32.0}, "static_permittivity_along_a_b_c": {"r²SCAN+rVV10": [30.3, 30.3, 27.7], "PBEsol": [39.0, 39.0, 35.8], "LDA": [35.3, 35.3, 32.0]}, "mean_static_permittivity": {"r²SCAN+rVV10": 29.5, "PBEsol": 37.9, "LDA": 34.2}, "optical_permittivity_along_a_b_c": {"PBEsol on the r²SCAN+rVV10 structure": [4.12, 4.12, 4.07], "PBEsol": [4.13, 4.13, 4.07], "LDA": [4.17, 4.17, 4.1]}, "normal to the layers": {"static_permittivity's_numerical_range": {"r²SCAN+rVV10": [26.8, 28.8], "PBEsol": [34.1, 37.7], "LDA": [30.7, 33.4]}, "permittivity_between_fields_of_±1_MV_per_cm": {"r²SCAN+rVV10": 27.6, "PBEsol": 35.7, "LDA": 32.2}, "polarisation_gained_in_each_field_uC_per_cm2": {"r²SCAN+rVV10": [2.35, 2.35], "PBEsol": [3.07, 3.07], "LDA": [2.77, 2.77]}, "energy_stored_in_each_field_J_per_cm3": {"r²SCAN+rVV10": [1.17, 1.17], "PBEsol": [1.53, 1.53], "LDA": [1.39, 1.39]}}, "soft_mode_along_a_b_c_per_cm": {"r²SCAN+rVV10": [142, 142, 127], "PBEsol": [126, 126, 116], "LDA": [136, 136, 120]}, "its_share_of_the_ions'_permittivity": {"r²SCAN+rVV10": [0.78, 0.78, 0.47], "PBEsol": [0.81, 0.81, 0.68], "LDA": [0.8, 0.8, 0.65]}, "the_cell's_lowest_and_highest_optical_vibration_per_cm": {"PBEsol": [60, 395]}, "gap_eV": {"r²SCAN+rVV10": 2.49, "PBEsol": 2.03, "LDA": 1.87, "HSE06": 3.53, "dielectric-dependent hybrid": 4.2}, "dielectric-dependent_hybrid's_share_of_exact_exchange": 0.244, "space_group": {"r²SCAN+rVV10": "P4/nmm", "PBEsol": "P4/nmm", "LDA": "P4/nmm"}, "a_b_c_A": {"r²SCAN+rVV10": [5.345, 5.345, 5.351], "PBEsol": [5.319, 5.319, 5.335], "LDA": [5.261, 5.261, 5.283]}, "angles_deg": {"r²SCAN+rVV10": [90.0, 90.0, 90.0], "PBEsol": [90.0, 90.0, 90.0], "LDA": [90.0, 90.0, 90.0]}, "volume_per_formula_unit_A3": {"r²SCAN+rVV10": 38.22, "PBEsol": 37.74, "LDA": 36.55}, "mean_polar_shift_of_Sr_along_a_b_c_A": {"r²SCAN+rVV10": [0.0, 0.0, 0.0], "PBEsol": [0.0, 0.0, 0.0], "LDA": [0.0, 0.0, 0.0]}, "what_explains_them_in_r²SCAN+rVV10": {"by_element": {"Sr": {"mean_bond_A": 2.618, "shortest_bond_A": 2.511, "coordination": 5.9, "largest_shift_A": 0.07, "mean_PBEsol_born_charge_along_a_b_c_e": [2.38, 2.38, 2.53]}, "Ba": {"mean_bond_A": 2.7, "shortest_bond_A": 2.674, "coordination": 5.8, "largest_shift_A": 0.08, "mean_PBEsol_born_charge_along_a_b_c_e": [2.87, 2.87, 2.59]}, "O": {"largest_shift_A": 0.19, "mean_PBEsol_born_charge_along_a_b_c_e": [-2.63, -2.63, -2.56]}}, "framework's_bonds": {"ideal": 48, "lost": 0, "new": 0}, "valence_edge": {"over_the_mean_potential_at_the_oxygen_cores_eV": 121.51, "elements'_shares": {"O": 0.85, "Ba": 0.14}}, "conduction_edge": {"over_the_mean_potential_at_the_oxygen_cores_eV": 124.0, "elements'_shares": {"Ba": 0.66, "Sr": 0.31}}}, "changes": {"from": "rock-salt SrO, stress-free", "1000 over the mean static permittivity": {"r²SCAN+rVV10": -24.8, "PBEsol": -24.5, "LDA": -24.9, "methods_agree_on_the_sign": "yes"}, "the gap, in eV": {"r²SCAN+rVV10": -1.26, "PBEsol": -1.16, "LDA": -1.24, "HSE06": -1.28, "dielectric-dependent hybrid": -1.42, "methods_agree_on_the_sign": "yes"}}, "r²SCAN+rVV10_structure": {"cell_A": [[5.345, 0.0, 0.0], [0.0, 5.345, 0.0], [0.0, 0.0, 10.702]], "fractional_positions": {"Sr": "0.0000 0.0000 0.0070; 0.0000 0.5000 0.2430; 0.5000 0.0000 0.2430; 0.5000 0.5000 0.0070", "Ba": "0.0000 0.0000 0.4925; 0.0000 0.5000 0.7575; 0.5000 0.0000 0.7575; 0.5000 0.5000 0.4925", "O": "0.5000 0.5000 0.2416; 0.5000 0.0000 0.0084; 0.0000 0.5000 0.0084; 0.0000 0.0000 0.2416; 0.5000 0.5000 0.7673; 0.5000 0.0000 0.4827; 0.0000 0.5000 0.4827; 0.0000 0.0000 0.7673"}}, "run_times": ["a search with the learned potential PET-MAD, 3 runs (16 atoms): 40 to 47 s each on 16 vCPUs (AMD EPYC).", "PBEsol relaxation in VASP, 6 runs (16 atoms): 122 to 230 s each on 16 vCPUs (AMD EPYC, Intel Xeon).", "PBEsol forces on displaced atoms in VASP, 3 runs (16 atoms): 356 to 1,060 s each on 16 vCPUs (AMD EPYC).", "r²SCAN+rVV10 relaxation in VASP, 3 runs (16 atoms): 925 to 1,218 s each on 16 vCPUs (AMD EPYC).", "PBEsol permittivity and Born charges by perturbation theory in VASP, 4 runs (16 atoms): 645 to 1,070 s each on 16 vCPUs (AMD EPYC, Intel Xeon).", "r²SCAN+rVV10 forces on displaced atoms in VASP, 4 runs (16 atoms): 663 to 1,448 s each on 16 vCPUs (AMD EPYC).", "r²SCAN+rVV10 relaxation under constant forces in VASP (16 atoms): 763 s on 16 vCPUs (Intel Xeon).", "r²SCAN+rVV10 levels on a fine mesh in VASP (16 atoms): 801 s on 16 vCPUs (AMD EPYC).", "PBEsol relaxation under constant forces in VASP (16 atoms): 166 s on 16 vCPUs (Intel Xeon).", "PBEsol levels on a fine mesh in VASP, 4 runs (16 atoms): 141 to 304 s each on 16 vCPUs (AMD EPYC, Intel Xeon).", "LDA relaxation in VASP, 3 runs (16 atoms): 287 to 507 s each on 16 vCPUs (AMD EPYC).", "LDA forces on displaced atoms in VASP, 3 runs (16 atoms): 158 to 439 s each on 16 vCPUs (AMD EPYC, Intel Xeon).", "LDA permittivity and Born charges by perturbation theory in VASP (16 atoms): 548 s on 16 vCPUs (Intel Xeon).", "LDA relaxation under constant forces in VASP (16 atoms): 177 s on 16 vCPUs (Intel Xeon).", "LDA levels on a fine mesh in VASP (16 atoms): 282 s on 16 vCPUs (Intel Xeon).", "HSE06 single point in VASP, 3 runs (16 atoms): 338 to 749 s each on 32 vCPUs (AMD EPYC).", "dielectric-dependent hybrid single point in VASP (16 atoms): 581 s on 32 vCPUs (AMD EPYC)."]}